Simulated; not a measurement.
{"material": "amorphous Ge₂₆P₁₄Si₇Te₅₃", "nominal_atomic_percent": {"Ge": 26.0, "P": 14.0, "Si": 7.0, "Te": 53.0}, "how_its_cells_were_made": "A learned potential (a NEP) cooled 6 melts of about 100 atoms (starting temperature 1200 K) at 0.7 K/ps, under 0.3 GPa, and another, PET-MAD, annealed them. VASP, in r²SCAN+rVV10 without spin, then relaxed each glass's atoms and volume at 0 K. The melts were cooled under a load, which was chosen to bring six trial glasses near their measured densities. So fast a quench leaves more disorder than a real glass has, and the composition may really crystallise or unmix.", "cells": 6, "density": {"method": "The volume that VASP's r²SCAN+rVV10 gave after the learned potential's quench.", "known_error": "It was about 4% under the measured density in 32 chalcogenide glasses and films.", "g_per_cm3": 4.94}, "thermal_conductivity": {"method": "Calculated by the harmonic theory of Allen and Feldman, in r²SCAN+rVV10 without spin, by our plane-wave PAW DFT code. That relaxed each cell's atoms again at its volume, to 0.003 eV/Å, and found its force constants by perturbation theory, at 300 eV and Γ. They were interpolated to 4×4×4 wavevectors, with the long-ranged forces of the Born charges. Those forces are left out in cells 2, 3, 4 and 5, where the filled and empty levels at that k-point, which may be a defect's, lie within 0.5 eV, and the levels there are smeared by 0.05 eV. A mode's diffusivity sums its couplings to the others by the heat flux, and we gave that sum's delta function a Gaussian's standard deviation of 0.36 to 0.38 meV, which is four spacings of the lower half of the modes. The modes have Bose–Einstein statistics, and the structure is frozen at every temperature. Anharmonicity, the long free paths of sound waves, any electrons' heat and a film's interfaces are left out.", "known_error": "It usually reads low, and it failed its check on changes. For about 35 chalcogenide glasses and films at room temperature, it gave a median of about 0.75 of the measured value, and 0.6 to 1.15 for eight in ten. Most bulk selenides read about 0.7, as did Ge₂Sb₂Te₅, the best-measured film, while one laboratory's films and two Te-rich glasses mostly read high. It followed the changes among bulk Ge–Ga–Se glasses, but among like tellurides it did worse than assuming none. Other temperatures are unchecked, and many such glasses soften or crystallise below 600 K.", "numerical_tests": "In tests on about ten chalcogenide cells, another k-point moved the value at 300 K by up to 4%, and the recommended 500 eV by about 1% at most. Leaving out the Born charges' forces lowered it by 2 to 6%. VASP's force constants, with our own sum, gave 7% more in one cell. Twice the atoms moved GeSe₂'s by −1 ± 3%.", "at_300_k_w_per_m_k": 0.134, "its_standard_error_over_the_cells": 0.002, "by_cell_at_300_k_w_per_m_k": {"1": 0.139, "2": 0.128, "3": 0.134, "4": 0.136, "5": 0.136, "6": 0.127}, "thermal_diffusivity_at_300_k_mm2_per_s": 0.107, "by_temperature_w_per_m_k": {"100 K": 0.124, "150 K": 0.13, "200 K": 0.132, "250 K": 0.133, "300 K": 0.134, "400 K": 0.134, "500 K": 0.134, "600 K": 0.135}}, "minimum_thermal_conductivity": {"method": "Cahill and Pohl's formula, for comparison, with the speeds of sound from Voigt's averages of VASP's r²SCAN+rVV10 elastic constants. For those a learned potential proposed how the ions follow a strain.", "known_error": "It reads high. For about 35 chalcogenides, the value at 300 K was a median 1.3 times the measured one, and 1.1 to 2.1 for eight in ten. Such cells' Young's moduli average about 14% under the measured ones, so the speeds are probably a little low.", "longitudinal_and_transverse_speeds_km_per_s": [2.52, 1.4], "at_300_k_w_per_m_k": 0.29, "at_high_temperature_w_per_m_k": 0.3}, "thermodynamics": {"method": "Our harmonic sums over the same r²SCAN+rVV10 modes of our DFT code, at constant volume.", "known_error": "They weren't checked against measurements. They leave out anharmonicity, expansion, the glass transition and the configurational entropy.", "heat_capacity_j_per_g_k": {"100 K": 0.189, "150 K": 0.221, "200 K": 0.237, "250 K": 0.247, "300 K": 0.253, "400 K": 0.259, "500 K": 0.263, "600 K": 0.264}, "vibrational_entropy_at_300_k_j_per_k_and_mole_of_atoms": 42.0, "zero_point_energy_mev_per_atom": 27.3}, "vibrations": {"method": "Our sums over the same harmonic r²SCAN+rVV10 modes and Allen–Feldman diffusivities of our DFT code, with the cells pooled. A participation ratio is 1 where all atoms share a mode's energy equally.", "known_error": "They weren't checked against measurements. In four cells of various glasses, VASP's wavenumbers agreed within about 5 cm⁻¹ (root mean square). So small a cell describes the lowest band poorly, and overstates a localised mode's participation ratio.", "columns": ["per cent of the modes", "their mean diffusivity in mm²/s", "per cent of the conductivity at 300 K", "their mean participation ratio at Γ", "per cent of the infrared intensity at Γ, by the Born charges of cells 1 and 6"], "by_wavenumber_per_cm": {"0 to 50": [17.6, 0.285, 49.7, 0.37, 5.3], "50 to 100": [29.0, 0.139, 39.5, 0.37, 15.3], "100 to 150": [14.7, 0.043, 6.1, 0.2, 19.2], "150 to 200": [13.7, 0.023, 2.9, 0.12, 15.2], "200 to 250": [9.7, 0.014, 1.2, 0.07, 10.5], "250 to 300": [3.1, 0.005, 0.1, 0.05, 2.9], "300 to 350": [3.7, 0.005, 0.1, 0.04, 11.5], "350 to 400": [3.3, 0.004, 0.1, 0.04, 6.0], "400 to 450": [3.4, 0.003, 0.1, 0.05, 7.5], "450 to 500": [1.8, 0.002, 0.0, 0.04, 4.4], "500 to 550": [0.2, 0.001, 0.0, 0.02, 2.2]}}, "run_times": ["r²SCAN+rVV10 relaxation, perturbation theory with a field and Allen–Feldman sums in our DFT code, 2 runs (100 atoms): 904 to 1,201 s each on 16 vCPUs (AMD EPYC).", "r²SCAN+rVV10 relaxation, perturbation theory and Allen–Feldman sums in our DFT code, 4 runs (100 atoms): 845 to 960 s each on 16 vCPUs (AMD EPYC)."]}